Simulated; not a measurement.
{"formula": "Y3Ga5SnO14", "space_group": "P321", "property": "band gap under pressure", "method": {"name": "r²SCAN, from cells of slightly less and more volume with the shape and atoms relaxed, at 0 K", "program": "dft", "known_error": "In our tests of r²SCAN on nine mostly stiff crystals without moments, the gap's dE/d ln V was on average 1.0 eV from the measured one and its dE/dP 7 meV per GPa, though a soft crystal's error per GPa can be many times that."}, "notes": ["The slopes leave out spin–orbit coupling, which can change them.", "The remaining notes are on the crystal's structure and ground state.", "The gap in r²SCAN is typically 20 to 30% too narrow, by our tests."], "structure": {"cell": {"a": 7.997, "c": 5.099}, "sites": [["Y", "3e", 0.4266, 0, 0], ["Ga", "2d", "1/3", "2/3", 0.4647], ["Ga", "3f", 0.7554, 0, 0.5], ["Sn", "1a", 0, 0, 0], ["O", "2d", "1/3", "2/3", 0.8188], ["O", "6g", 0.0721, 0.2303, 0.7535], ["O", "6g", 0.1334, 0.6714, 0.2889]], "relaxed_in": "r²SCAN", "starting_structure": "a guess, made by putting other elements into another crystal's structure, and relaxing or resizing it with learned potentials"}, "values": {"gap_slope_with_pressure_meV_per_GPa": 34.2, "gap_slope_with_log_volume_eV": -5.02, "least_direct_gap_slope_with_log_volume_eV": -4.8, "hydrostatic_bulk_modulus_GPa": 147}, "ground_state": {"method": "r²SCAN", "program": "dft", "energy_above_hull_meV_per_atom": 64, "band_gap_eV": 4.03, "band_gap_with_spin_orbit_eV": 4.02, "magnetic_order": "none"}, "notes_on_the_results": {"notes": ["With 2% less and more volume (steps of 0.02 in ln V), and the shape and atoms relaxed, the pressure changes by +3.07 and −2.80 GPa, which is a bulk modulus of 147 GPa. Each 1% of volume changes a by 0.41% and c by 0.17%.", "The r²SCAN gap changes by +99 meV when squeezed and by −102 meV when stretched, so dE/d ln V is −5.02 eV and dE/dP is 34.2 meV per GPa.", "The least direct gap changes by +95 meV when squeezed and by −97 meV when stretched, so its dE/d ln V is −4.80 eV and its dE/dP is 32.7 meV per GPa."]}, "run_times": {"this_property": ["r²SCAN relaxation in a fixed cell, 5 runs (23 atoms, 180 k-points): from 13 s (3 steps) to 56 s (5 steps) on 16 vCPUs, summing to 2.9 min.", "r²SCAN single point with band energies, 3 runs (23 atoms, 36 k-points, bands at 15 k-points): 24 to 26 s each on 4 vCPUs (Intel Xeon), summing to 76 s.", "Together these used 52 vCPU-minutes."]}}